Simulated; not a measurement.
{"formula": "CsRbSeO3", "space_group": "P-3m1", "property": "relaxed structure and formation energy", "method": {"name": "r²SCAN", "program": "dft", "known_error": "On oxides and halides in our tests, it missed measured formation enthalpies by 0.07 eV per atom and volumes by 1% on average. Its competing phases and elements may have used any of our builds. Put on one zero, their energies agreed within 0.13 meV per atom in nine of ten, but about one magnetic run in fifty ended in another state."}, "notes": ["The hull is built from a list of measured and predicted phases of these elements, in the same method. Most of those were relaxed by a learned potential and then loosely by DFT, which in a few left the potential's cell as it was.", "A label such as Rb1 counts that element's sites, in the structure's order.", "The formation energy is relative to bcc Cs, bcc Rb, trigonal Se and O₂ molecules.", "Our list of phases has no other structure of this formula, so none was compared.", "The gap in r²SCAN is typically 20 to 30% too narrow, by our tests."], "values": {"formation_energy_eV_per_atom": -1.598, "energy_above_hull_meV_per_atom": 0, "cohesive_energy_eV_per_atom": 3.68, "band_gap_eV": 4.64, "gap_is_direct": false, "least_direct_gap_eV": 4.83, "density_g_per_cm3": 4.21, "volume_Å3_per_atom": 22.73, "magnetic_order": "none", "dimensions_of_bonding": 3, "is_polar": false, "nearest_neighbours_Å": {"Se–O": 1.7, "Rb–O": 2.81, "Cs–O": 3.29}, "neighbours": {"Cs": "9 O (6 at 3.29 and 3 at 3.34 Å), 5 Se (1 at 3.68, 1 at 3.93 and 3 at 3.94 Å) and 3 Rb at 3.90 Å", "Rb1": "6 O at 2.81 Å [RbO₆ octahedron, angles 84 to 96°]", "Rb2": "6 O at 2.97 Å [RbO₆ octahedron, angles 79 to 101°]", "Se": "3 O at 1.70 Å and 5 Cs (1 at 3.68, 1 at 3.93 and 3 at 3.94 Å)", "O": "1 Se at 1.70 Å, 2 Rb at 2.81 and 2.97 Å and 3 Cs (2 at 3.29 and 1 at 3.34 Å)"}, "shortest_distances_of_other_pairs_Å": {"Rb–Rb": 3.8}, "lowest_mixture_of_other_formulas": [{"formula": "Cs3Rb(SeO3)2", "space_group": "P-3m1", "share_of_atoms": 0.667, "formation_energy_eV_per_atom": -1.598, "structure_is_from": "Alexandria"}, {"formula": "Rb2SeO3", "space_group": "C2/m", "share_of_atoms": 0.333, "formation_energy_eV_per_atom": -1.58, "structure_is_by_analogy": true}], "energy_above_that_mixture_meV_per_atom": -6}, "structure": {"cell": {"a": 6.433, "c": 7.61}, "sites": [["Cs", "2d", "1/3", "2/3", 0.156], ["Rb", "1a", 0, 0, 0], ["Rb", "1b", 0, 0, 0.5], ["Se", "2d", "1/3", "2/3", 0.6721], ["O", "6i", 0.1952, 0.8048, 0.7662]], "relaxed_in": "r²SCAN", "before_relaxation": {"source": "a calculated one from the Open Quantum Materials Database", "space_group": "P321", "cell": {"a": 6.401, "c": 7.393}, "sites": [["Cs", "2d", "1/3", "2/3", 0.1558], ["Rb", "1a", 0, 0, 0], ["Rb", "1b", 0, 0, 0.5], ["Se", "2d", "1/3", "2/3", 0.6638], ["O", "6g", 0.1757, 0.3865, 0.7623]]}}, "notes_on_the_results": {"notes": ["DFT reaches this structure both by itself and after a learned potential has taken the relaxation's first steps. No distortion of lower symmetry was looked for, except any that an order of spins or orbitals brings, so the crystal may be unstable against one.", "The crystal's relaxation began in space group P321 with 12 atoms in the primitive cell, and ended within 0.03 Å of the higher symmetry of space group P-3m1.", "The relaxed crystal is itself among the listed phases, one from OQMD.", "No moments survive from a start with parallel spins.", "The band gap is indirect, from L to K. The least direct gap lies at a point near k = (0.37, 0.22, 0.36). Here k is in the reciprocal axes of the conventional cell."]}, "run_times": {"relaxation_and_ground_state": ["The learned potential PET-MAD, first guess at the structure, which DFT may not use (12 atoms): 10 s on 4 vCPUs (AMD EPYC).", "r²SCAN single point, 3 runs (12 atoms): from 10 s (144 k-points) to 15 s (36 k-points, spin-polarised) on 4 vCPUs, summing to 40 s.", "r²SCAN relaxation, 2 runs (12 atoms): 14 s (3×3×3 k-mesh, 5 steps) and 20 s (36 k-points, 7 steps) on 4 vCPUs (Intel Xeon).", "r²SCAN single point with band energies, 6 runs (12 atoms, 36 k-points): from 7 s (bands at 7 k-points) to 15 s (bands at 50 k-points) on 4 vCPUs, summing to 64 s.", "Together these used 9.9 vCPU-minutes."]}}